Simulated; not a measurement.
{"material": "amorphous Co₆₂B₂₆Si₁₂", "nominal_atomic_percent": {"B": 26.0, "Co": 62.0, "Si": 12.0}, "how_its_cells_were_made": "The learned potential PET-OMat-S 1.0 cooled 4 melts of about 100 atoms (starting temperature 2300 to 2800 K) at 64 to 76 K/ps, with its pressure corrected to DFT's, to 45% of their starting temperature, and then to 300 K in a few ps. VASP, in r²SCAN at one k-point, with collinear spin from a ferromagnetic start, then relaxed each glass's atoms and volume at 0 K. So fast a quench leaves more disorder than a real glass has, and the composition may really crystallise or unmix.", "cell": "Number 4 of 4. One cell's values scatter about the glass's.", "atoms_in_the_cell": {"B": 26, "Co": 62, "Si": 12}, "structure": {"method": "A learned potential's quench, relaxed in r²SCAN by VASP.", "cubic_cell_side_angstrom": 9.788, "positions_angstrom": {"B": [[1.33, 0.09, 3.09], [8.8, 8.98, 3.03], [7.73, 3.37, 0.9], [6.57, 0.64, 5.05], [7.79, 8.81, 1.58], [1.19, 5.21, 4.48], [2.1, 5.58, 7.43], [8.38, 1.99, 1.9], [3.71, 0.76, 5.02], [3.7, 0.57, 7.85], [7.18, 7.2, 1.18], [1.43, 2.69, 8.59], [4.87, 2.35, 3.24], [6.3, 7.95, 8.53], [6.4, 5.59, 6.37], [0.93, 2.36, 5.4], [4.72, 7.89, 9.33], [4.52, 3.23, 6.8], [1.38, 8.73, 6.0], [0.91, 0.95, 9.56], [6.69, 1.11, 7.96], [1.61, 6.79, 3.81], [4.05, 7.23, 5.28], [5.08, 4.28, 3.81], [3.91, 3.08, 0.29], [4.08, 9.39, 2.02]], "Co": [[3.15, 3.96, 8.29], [6.52, 3.21, 2.58], [4.72, 1.42, 1.27], [7.95, 4.9, 9.22], [1.9, 3.72, 0.59], [9.38, 6.05, 3.66], [7.07, 9.14, 7.06], [6.21, 3.76, 5.46], [4.06, 5.19, 6.25], [1.67, 3.31, 3.71], [3.63, 6.41, 8.44], [2.85, 1.57, 9.32], [5.79, 3.89, 0.42], [9.28, 3.81, 5.04], [1.72, 5.45, 2.32], [7.94, 8.49, 9.4], [7.32, 7.48, 3.19], [9.39, 0.27, 1.33], [1.44, 0.31, 7.64], [3.65, 7.43, 1.31], [5.17, 0.41, 3.55], [0.59, 4.61, 8.35], [1.79, 4.16, 6.08], [3.82, 3.67, 2.26], [5.71, 6.15, 4.7], [5.13, 1.18, 6.34], [3.07, 1.35, 3.13], [3.01, 8.58, 3.71], [2.16, 6.82, 5.72], [9.22, 7.31, 1.47], [8.84, 0.69, 8.41], [5.55, 8.65, 5.16], [5.36, 5.61, 2.29], [0.05, 2.58, 7.2], [5.28, 7.2, 7.02], [0.54, 8.37, 4.19], [5.35, 9.7, 8.75], [7.53, 6.58, 7.63], [1.77, 0.61, 5.03], [7.63, 1.75, 6.34], [7.46, 2.81, 8.56], [9.76, 5.91, 6.3], [2.77, 2.06, 6.78], [0.64, 8.69, 9.48], [7.32, 0.59, 2.78], [7.62, 5.38, 1.68], [9.47, 2.65, 0.11], [3.41, 5.57, 3.94], [7.08, 1.13, 0.41], [9.4, 8.28, 7.02], [1.65, 6.39, 0.07], [9.63, 1.34, 3.68], [3.4, 8.99, 6.36], [8.1, 9.32, 4.86], [5.05, 2.29, 8.54], [5.9, 6.35, 9.72], [3.83, 2.99, 4.85], [5.82, 8.71, 1.15], [9.18, 3.65, 2.56], [3.08, 8.88, 9.07], [5.69, 4.63, 7.94], [2.27, 0.06, 1.3]], "Si": [[7.7, 2.34, 4.2], [9.4, 6.74, 8.84], [9.56, 0.58, 6.1], [8.17, 4.3, 6.96], [3.74, 5.23, 0.59], [9.75, 5.0, 0.83], [7.84, 7.17, 5.46], [1.5, 7.88, 1.93], [1.15, 2.0, 1.86], [1.75, 7.67, 7.78], [7.43, 4.95, 3.87], [5.01, 7.7, 3.13]]}}, "density": {"method": "The volume that VASP's r²SCAN gave after the learned potential's quench.", "known_error": "Against 31 measured amorphous metals it was 3% high on average, and its root-mean-square error in a change was 9%.", "g_per_cm3": 7.57}}